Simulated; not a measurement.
{"film": "amorphous GeSe₂", "guest": "Pd", "charge": "0", "method": "Plane-wave PAW DFT in our DFT code, at Γ, in fixed periodic cells with one added atom of the guest. Many starts were proposed by a learned potential, and r²SCAN found every structure here, with a cutoff of 330 eV, coarse grids and a held total spin. Energies are single points at those structures, with a free spin and the program's search for lower electronic states, in r²SCAN, r²SCAN+rVV10 and PBEsol at 570 eV, and in HSE06 and DD-PBE0 at 510 eV. (The cutoffs are smooth, and the program's warnings quote their upper ends, 10% higher.) Another method may prefer another site, spin or path than r²SCAN's. DD-PBE0 is PBE0 with 1/ε∞ of exact exchange, here 0.18. A full shell with a wide gap was tested for a magnetic state only in r²SCAN. There is no spin–orbit coupling, and no thermal or zero-point term. A cell's highest filled and lowest empty Kohn–Sham levels are given where they lie at the guest, shifted for its images, which can put them outside the gap.", "cells": "The film is modelled by 6 periodic cells, with no surface, which were chosen from 10 for a low energy and a wide gap. First a learned NEP potential quenched them from the melt at a median rate of about 0.5 K/ps under 0.3 GPa, and the learned PET-MAD-S 1.6 annealed those. r²SCAN, in an earlier build of our DFT code, then aged each by keeping whichever of over 100 local disturbances lowered it, and r²SCAN+rVV10 relaxed it to zero stress. This record uses 3 of them. ", "check_against_measurements": "This film and charge haven't been checked. In the method's main check, which it missed, singly charged ions' barriers in SiO₂ and As₂Se₃ were about a quarter too low. Six looser comparisons were from 56% too low to 31% too high, and four disputed or doubtful measurements were missed by factors of 2 to 9.", "known_errors": "Cells' barriers scatter by a median 21% of their mean. A missed chain leaves a barrier too high, and a missed site too low. Searched twice as hard from another seed, 11 barriers under 2.8 eV moved by a mean of 7% (37% at worst). Higher ones are usually too high: 11 moved by a mean of 12% (39% at worst), mostly downwards. The RPA, at r²SCAN's structures, differed from 113 full shells' barriers by a mean of 4%, and VASP's r²SCAN from 14 barriers by 1%. In cells four times as large, 9 barriers at charge +1 moved by a mean of 1.4%, and 3 other saddles weren't found again. Real films have rarer and deeper traps, and other defects, than a few small cells do.", "film_alone": {"atoms_in_a_cell": {"Ge": 34, "Se": 68}, "density_g_per_cm3": 4.15, "r²SCAN_permittivity_at_Γ_as_a_median_of_three_cells": {"static": 7.86, "optical": 5.7}, "flaws_summed_over_these_cells": {"Ge with 2 bonds": 5, "Ge with 3 bonds": 3, "Se with 3 bonds": 4, "Se with 1 bonds": 1}}, "definitions": "A cell's barrier is the highest top on the lowest chain of hops found that takes the guest from its lowest site to a site at least 10 Å away, and counts from the lowest site. The search, in r²SCAN, pulled the guest from the low sites in many directions, ran elastic bands between some of them, converged the saddles that mattered, and relaxed to both sides of each. The other methods were run only at the first site and r²SCAN's one or two highest tops, so they can miss their own highest. It's that atom's own barrier, with no field and no other defect. The charge is the whole cell's, and the barrier has no correction for its images. The film's strain energy is that of its atoms as they stand, with the guest taken away, over the untouched film. Its lasting change compares the last site with the first, each emptied and relaxed. Two of the film's atoms count as bonded up to 0.33 Å over their covalent radii's sum, unless both are Si, Ge, B or P and they share two or more N, O or C neighbours. A bond is listed as broken or made only if their distance also changes by over 0.5 Å, and a metal's contacts with metals, Si or Ge aren't listed.", "this_charge's_mean_energy_over_the_stablest_at_mid-gap_eV": {"r²SCAN": 0.0, "HSE06": 0.0}, "mean_barrier_eV": {"r²SCAN": 1.28, "r²SCAN+rVV10": 1.31, "PBEsol": 1.36, "HSE06": 1.27, "DD-PBE0": 1.24}, "methods_spread_percent_of_r²SCAN's": 9, "methods_agree_on_the_cells'_order": true, "rates": {"about": "log₁₀ of the rate a second of such a move, from each method's mean barrier, with an assumed prefactor of 10¹³ a second, no field, and the film and the charge unchanged. An error of 0.2 eV is 1.5 powers of ten at 400 °C.", "100 °C": {"r²SCAN": -4.3, "r²SCAN+rVV10": -4.7, "PBEsol": -5.4, "HSE06": -4.2, "DD-PBE0": -3.7, "r²SCAN's_slowest_and_fastest_cells": [-9.1, -0.1]}, "400 °C": {"r²SCAN": 3.4, "r²SCAN+rVV10": 3.2, "PBEsol": 2.8, "HSE06": 3.5, "DD-PBE0": 3.7, "r²SCAN's_slowest_and_fastest_cells": [0.8, 5.7]}}, "by_cell": {"cell 1": {"search": "93 pulls and 8 bands met 105 sites and 15 converged saddles, in 6,352 force calls, of which the last 4,189 gained little or nothing.", "barrier_eV": {"r²SCAN": 1.63, "r²SCAN+rVV10": 1.65, "PBEsol": 1.7, "HSE06": 1.55, "DD-PBE0": 1.52, "r²SCAN in VASP 6.6.1": 1.63}, "r²SCAN": {"lowest_site": {"film's_bonds_changed": {"broken": {"Ge–Se": 1}}, "neighbours_Å": "Ge 2.39, Se 2.43, Se 2.46, Ge 2.58, Se 2.71", "guest's_Bader_charge_e": -0.05, "cell's_moment_μB": 0, "lowest_empty_level": {"share_on_the_guest": 0.21}, "film's_strain_energy_eV": 1.61, "atoms_within_3.6_Å_of_the_guest_xyz": "Ge -2.35 -0.39 -0.07; Se 0.22 -2.40 0.28; Se -0.08 2.43 -0.38; Ge -0.52 0.20 2.52; Se 1.38 -0.09 -2.33; Se -2.16 -1.49 -2.23; Ge -0.86 0.59 -3.30"}, "highest_top": {"distance_from_the_lowest_site_Å": 6.8, "film's_bonds_changed_since_then": {"made": {"Ge–Se": 1}}, "neighbours_Å": "Se 2.43, Se 2.53, Ge 2.54, Se 2.94", "guest's_Bader_charge_e": -0.0, "cell's_moment_μB": 0, "film's_strain_energy_eV": 0.59, "atoms_within_3.6_Å_of_the_guest_xyz": "Se -2.20 0.65 -0.82; Se 1.78 0.24 1.78; Ge 0.56 2.18 1.18; Se 0.31 -2.12 -2.00; Ge -2.71 0.92 1.53; Se -1.93 -1.17 2.37; Ge 0.73 1.23 -3.01; Se 0.42 3.37 -0.85"}, "hops": [{"top_eV": 1.54, "neighbours_at_the_top_Å": "Ge 2.33, Se 2.37, Se 2.45", "next_site_eV": 0.92, "neighbours_there_Å": "Ge 2.41, Se 2.43, Se 2.50, Se 2.64", "guest_moves_Å": 5.2, "film's_largest_move_Å": 0.8, "lesser_sites_passed": 6}, {"top_eV": 1.49, "neighbours_at_the_top_Å": "Se 2.45, Ge 2.45, Se 2.66, Se 2.72, Ge 2.84", "next_site_eV": 1.07, "neighbours_there_Å": "Ge 2.40, Ge 2.40, Se 2.49, Se 2.53", "guest_moves_Å": 0.7, "film's_largest_move_Å": 1.5, "lesser_sites_passed": 1}, {"top_eV": 1.63, "neighbours_at_the_top_Å": "Se 2.43, Se 2.53, Ge 2.54, Se 2.94", "next_site_eV": 0.98, "neighbours_there_Å": "Ge 2.32, Se 2.47, Ge 2.56, Se 2.58, Se 2.62", "guest_moves_Å": 4.8, "film's_largest_move_Å": 1.5, "lesser_sites_passed": 4}], "film's_bonds_changed_at_the_end": {"broken": {"Ge–Se": 2}, "made": {"Ge–Se": 2}}, "lasting_change_in_the_film_eV": -0.41}}, "cell 2": {"search": "214 pulls and 15 bands met 180 sites and 28 converged saddles, in 14,777 force calls, of which the last 4,483 gained little or nothing.", "barrier_eV": {"r²SCAN": 1.24, "r²SCAN+rVV10": 1.29, "PBEsol": 1.34, "HSE06": 1.36, "DD-PBE0": 1.31}, "r²SCAN": {"lowest_site": {"film's_bonds_changed": {"broken": {"Ge–Se": 1}}, "neighbours_Å": "Ge 2.35, Se 2.42, Se 2.49, Se 2.54", "guest's_Bader_charge_e": 0.06, "cell's_moment_μB": 0, "film's_strain_energy_eV": 1.24, "atoms_within_3.6_Å_of_the_guest_xyz": "Ge -0.08 0.83 -2.20; Se -1.60 1.71 0.61; Se 0.53 -1.34 2.03; Se 0.85 -1.48 -1.89; Se 2.89 1.34 -0.21; Ge 3.07 -0.76 -1.33"}, "highest_top": {"distance_from_the_lowest_site_Å": 9.6, "film's_bonds_changed_since_then": {"broken": {"Ge–Se": 1}, "made": {"Ge–Se": 1}}, "neighbours_Å": "Ge 2.32, Se 2.38, Se 2.68, Ge 2.90", "guest's_Bader_charge_e": -0.01, "cell's_moment_μB": 0, "lowest_empty_level": {"share_on_the_guest": 0.24}, "film's_strain_energy_eV": 1.46, "atoms_within_3.6_Å_of_the_guest_xyz": "Ge 2.26 -0.05 0.52; Se -0.50 0.55 2.26; Se -1.38 -1.49 -1.75; Ge 0.97 -1.27 -2.43; Se 0.90 1.02 -3.01; Se 2.71 -1.88 -0.96"}, "hops": [{"top_eV": 1.01, "neighbours_at_the_top_Å": "Ge 2.41, Se 2.47, Se 2.50, Se 2.57, Ge 2.75, Ge 3.08", "next_site_eV": -0.01, "neighbours_there_Å": "Ge 2.41, Ge 2.42, Se 2.45, Se 2.53, Se 2.69, Se 2.88", "guest_moves_Å": 2.1, "film's_largest_move_Å": 1.5, "lesser_sites_passed": 1}, {"top_eV": 1.09, "top_is": "the highest point of a pull or a band, as no saddle converged", "neighbours_at_the_top_Å": "Ge 2.38, Se 2.43, Ge 2.50, Se 2.59, Se 2.61", "next_site_eV": 0.49, "neighbours_there_Å": "Se 2.41, Ge 2.56, Se 2.56, Se 2.69, Se 3.06", "guest_moves_Å": 5.1, "film's_largest_move_Å": 2.0, "lesser_sites_passed": 5}, {"top_eV": 1.22, "neighbours_at_the_top_Å": "Se 2.51, Se 2.51, Ge 2.54, Se 2.82, Se 3.02", "next_site_eV": 0.26, "neighbours_there_Å": "Se 2.41, Se 2.45, Se 2.58, Se 2.59", "guest_moves_Å": 1.1, "film's_largest_move_Å": 0.9, "lesser_sites_passed": 1}, {"top_eV": 1.08, "neighbours_at_the_top_Å": "Se 2.38, Se 2.44, Se 2.67, Se 3.01", "next_site_eV": 0.37, "neighbours_there_Å": "Se 2.40, Se 2.42, Se 2.61, Se 2.65", "guest_moves_Å": 2.6, "film's_largest_move_Å": 1.1}, {"top_eV": 1.19, "neighbours_at_the_top_Å": "Se 2.48, Se 2.49, Se 2.76, Se 2.91, Se 2.92, Ge 3.02", "next_site_eV": 0.49, "neighbours_there_Å": "Ge 2.38, Se 2.42, Se 2.50, Se 3.02, Se 3.13", "guest_moves_Å": 1.8, "film's_largest_move_Å": 1.4}, {"top_eV": 1.24, "neighbours_at_the_top_Å": "Ge 2.32, Se 2.38, Se 2.68, Ge 2.90", "next_site_eV": 0.77, "neighbours_there_Å": "Ge 2.32, Se 2.38, Se 2.56", "guest_moves_Å": 3.2, "film's_largest_move_Å": 1.3, "lesser_sites_passed": 2}], "film's_bonds_changed_at_the_end": {"broken": {"Ge–Se": 1}, "made": {"Ge–Se": 1}}, "lasting_change_in_the_film_eV": 0.0}}, "cell 3": {"search": "159 pulls and 7 bands met 113 sites and 28 converged saddles, in 8,867 force calls, of which the last 4,007 gained little or nothing.", "barrier_eV": {"r²SCAN": 0.97, "r²SCAN+rVV10": 0.99, "PBEsol": 1.04, "HSE06": 0.91, "DD-PBE0": 0.9}, "r²SCAN": {"lowest_site": {"film's_bonds_changed": {"broken": {"Se–Se": 1}}, "neighbours_Å": "Ge 2.42, Se 2.45, Se 2.50, Se 2.51", "guest's_Bader_charge_e": 0.09, "cell's_moment_μB": 0, "lowest_empty_level": {"share_on_the_guest": 0.21}, "film's_strain_energy_eV": 1.84, "atoms_within_3.6_Å_of_the_guest_xyz": "Ge 1.65 -0.35 1.73; Se -0.49 2.15 1.05; Se 0.44 -2.20 -1.12; Se -2.00 0.30 -1.49; Ge 1.64 2.74 0.40; Se 2.58 1.50 -1.42"}, "highest_top": {"distance_from_the_lowest_site_Å": 5.8, "film's_bonds_changed_since_then": {"made": {"Se–Se": 1}}, "neighbours_Å": "Ge 2.37, Se 2.48, Se 2.73, Se 2.76, Se 2.80, Ge 2.84", "guest's_Bader_charge_e": -0.0, "cell's_moment_μB": 0, "film's_strain_energy_eV": 0.69, "atoms_within_3.6_Å_of_the_guest_xyz": "Ge 0.52 -1.40 -1.83; Se -1.50 0.32 -1.94; Se 0.21 -1.23 2.42; Se 1.62 2.23 -0.20; Se 2.61 -0.83 -0.60; Ge -1.17 -2.46 0.80"}, "hops": [{"top_eV": 0.96, "neighbours_at_the_top_Å": "Ge 2.39, Se 2.49, Se 2.54, Se 2.89, Se 3.02", "next_site_eV": 0.18, "neighbours_there_Å": "Ge 2.37, Se 2.39, Se 2.49, Ge 2.63", "guest_moves_Å": 3.9, "film's_largest_move_Å": 1.8, "lesser_sites_passed": 3}, {"top_eV": 0.97, "neighbours_at_the_top_Å": "Ge 2.37, Se 2.48, Se 2.73, Se 2.76, Se 2.80, Ge 2.84", "next_site_eV": 0.47, "neighbours_there_Å": "Ge 2.37, Se 2.39, Se 2.50, Ge 2.94, Se 3.04, Se 3.06", "guest_moves_Å": 2.7, "film's_largest_move_Å": 2.3, "lesser_sites_passed": 1}, {"top_eV": 0.83, "neighbours_at_the_top_Å": "Se 2.37, Ge 2.39, Se 2.55, Ge 2.58, Se 2.95", "next_site_eV": 0.71, "neighbours_there_Å": "Se 2.37, Se 2.41, Ge 2.42, Ge 2.49", "guest_moves_Å": 1.4, "film's_largest_move_Å": 0.8}, {"top_eV": 0.88, "neighbours_at_the_top_Å": "Ge 2.35, Se 2.37, Se 2.61, Se 2.66, Ge 2.96, Ge 3.10", "next_site_eV": 0.38, "neighbours_there_Å": "Ge 2.35, Se 2.43, Se 2.49, Se 2.57", "guest_moves_Å": 1.5, "film's_largest_move_Å": 1.0}, {"top_eV": 0.54, "neighbours_at_the_top_Å": "Ge 2.34, Se 2.37, Se 2.53, Se 2.86", "next_site_eV": 0.14, "neighbours_there_Å": "Ge 2.35, Se 2.44, Se 2.52, Se 2.56", "guest_moves_Å": 2.8, "film's_largest_move_Å": 0.6, "lesser_sites_passed": 2}], "film's_bonds_changed_at_the_end": {"made": {"Se–Se": 1}}, "lasting_change_in_the_film_eV": 0.0}}}, "doubts": ["Some of these results are doubtful; see the notes after them."], "notes_on_the_results": {"doubts": ["At the lowest site in cell 1, the guest binds to or undoes a flaw of the cell's own (Ge with 2 bonds), which may hold some of the charge, and may be rarer in a real film.", "At the lowest site in cell 2, the guest binds to or undoes a flaw of the cell's own (Ge with 3 bonds, Se with 3 bonds), which may hold some of the charge, and may be rarer in a real film.", "At the lowest site in cell 3, the guest binds to or undoes a flaw of the cell's own (Ge with 3 bonds), which may hold some of the charge, and may be rarer in a real film."]}, "run_times": ["further relaxations at one charge, in r²SCAN at the searches' cutoff, in our DFT code, 3 runs (103 atoms): 160 to 180 s each on one H100.", "a stretch of the search for hops, in r²SCAN at the searches' cutoff, in our DFT code, 3 runs (103 atoms): 924 to 2,154 s each on one H100.", "single points in r²SCAN, with the search for lower states, in our DFT code, 9 runs (102 to 103 atoms): 170 to 2,705 s each on 8 vCPUs (AMD EPYC 9755).", "single points in r²SCAN, then r²SCAN+rVV10, then PBEsol, with the search for lower states, in our DFT code, 9 runs (103 atoms): 698 to 1,955 s each on 8 vCPUs (AMD EPYC 9755).", "single points in HSE06, then DD-PBE0, with the search for lower states, in our DFT code, 9 runs (103 atoms): 58 to 67 s each on one H100.", "relaxations of the film with the guest taken out, in r²SCAN at the searches' cutoff, in our DFT code, 3 runs (102 atoms): 614 to 774 s each on 4 vCPUs (AMD EPYC 9755).", "bands that could complete a lower chain, in r²SCAN at the searches' cutoff, in our DFT code (103 atoms): 65 s on one H100."]}